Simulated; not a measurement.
{"series": "A metal's adatom takes a ligand from the terrace and desorbs (the metal and its face: Ru on Ru(0001); the element that it takes: I; its other ligands, which are O atoms: 0; the atoms of that element on the cell's terrace: 1)", "what_changes": "the atoms of that element that it already has", "about": "These values are gathered from the members' own records, and the series may have further members that aren't given here. A pair of members is compared in the methods that have both. The methods disagree on it if two put it in opposite orders, each by more than any stated margin, and it's otherwise too close to tell if one is within that margin. Signs are counted likewise. A percentage is null where the mean size is within the margin. Agreement between methods doesn't show that they're right.", "quantities": [{"quantity": "the reaction energy of the ligand's uptake, to the lowest adsorbed product found, in eV", "methods_and_checks": ["Plane-wave PAW DFT on slabs in the DFT code, with no zero-point terms. A learned potential proposed the structures, r²SCAN+rVV10 converged them, and any other method is a single point on those. This sort of step hasn't been checked against measurements. In a related check of 14 measured bonds of H, O, Cl and I atoms to metals, r²SCAN+rVV10 overbound by a mean 12% (28% in the four with a halogen), where RPBE erred by 5%. RPBE has no dispersion term, so can put a state that dispersion binds, as it does a large adsorbed molecule, far too high. The methods' agreement is therefore also counted without it."], "members": [{"member": "0", "note": "Its own record lists a doubt. One of its adsorbed product's ligands still sits in a hollow of the terrace.", "r²SCAN+rVV10": 0.33, "rev-vdW-DF2": 0.38, "RPBE": 0.37}, {"member": "1", "note": "Its own record lists a doubt. One of its adsorbed product's ligands still sits in a hollow of the terrace.", "r²SCAN+rVV10": 0.16, "rev-vdW-DF2": 0.08, "RPBE": 0.01}], "agreement": {"margin": 0.03, "all methods but RPBE": {"on_each_member's_sign": {"agree": 2, "disagree": 0}, "on_each_pair's_order": {"agree": 1, "disagree": 0}}, "all methods": {"on_each_member's_sign": {"agree": 1, "disagree": 0, "too_close_to_tell": 1}, "on_each_pair's_order": {"agree": 1, "disagree": 0}}, "rev-vdW-DF2 against r²SCAN+rVV10": {"on_each_member's_sign": {"agree": 2, "disagree": 0}, "on_each_pair's_order": {"agree": 1, "disagree": 0}, "mean_difference": -0.015, "mean_absolute_difference_as_percent_of_the_mean_size": 26.5, "mean_absolute_difference_in_changes_between_members_as_percent_of_their_mean_size": 76.5}, "RPBE against r²SCAN+rVV10": {"on_each_member's_sign": {"agree": 1, "disagree": 0, "too_close_to_tell": 1}, "on_each_pair's_order": {"agree": 1, "disagree": 0}, "mean_difference": -0.055, "mean_absolute_difference_as_percent_of_the_mean_size": 38.8, "mean_absolute_difference_in_changes_between_members_as_percent_of_their_mean_size": 111.8}}}, {"quantity": "the desorption energy of the lowest adsorbed product found, in eV", "methods_and_checks": ["Plane-wave PAW DFT on slabs in the DFT code, with no zero-point terms. A learned potential proposed the structures, r²SCAN+rVV10 converged them, and any other method is a single point on those. This sort of step hasn't been checked against measurements. In a related check of 14 measured bonds of H, O, Cl and I atoms to metals, r²SCAN+rVV10 overbound by a mean 12% (28% in the four with a halogen), where RPBE erred by 5%. RPBE has no dispersion term, so can put a state that dispersion binds, as it does a large adsorbed molecule, far too high. The methods' agreement is therefore also counted without it."], "members": [{"member": "0", "note": "Its own record lists a doubt. One of its adsorbed product's ligands still sits in a hollow of the terrace.", "r²SCAN+rVV10": 5.77, "rev-vdW-DF2": 5.97, "RPBE": 4.44}, {"member": "1", "note": "Its own record lists a doubt. One of its adsorbed product's ligands still sits in a hollow of the terrace.", "r²SCAN+rVV10": 6.1, "rev-vdW-DF2": 6.24, "RPBE": 4.21}], "agreement": {"margin": 0.03, "all methods but RPBE": {"on_each_member's_sign": {"agree": 2, "disagree": 0}, "on_each_pair's_order": {"agree": 1, "disagree": 0}}, "all methods": {"on_each_member's_sign": {"agree": 2, "disagree": 0}, "on_each_pair's_order": {"agree": 0, "disagree": 1}}, "rev-vdW-DF2 against r²SCAN+rVV10": {"on_each_member's_sign": {"agree": 2, "disagree": 0}, "on_each_pair's_order": {"agree": 1, "disagree": 0}, "mean_difference": 0.17, "mean_absolute_difference_as_percent_of_the_mean_size": 2.9, "mean_absolute_difference_in_changes_between_members_as_percent_of_their_mean_size": 18.2}, "RPBE against r²SCAN+rVV10": {"on_each_member's_sign": {"agree": 2, "disagree": 0}, "on_each_pair's_order": {"agree": 0, "disagree": 1}, "mean_difference": -1.61, "mean_absolute_difference_as_percent_of_the_mean_size": 27.1, "mean_absolute_difference_in_changes_between_members_as_percent_of_their_mean_size": 169.7}}}, {"quantity": "the reaction energy, to the product in the gas, in eV", "methods_and_checks": ["Plane-wave PAW DFT on slabs in the DFT code, with no zero-point terms. A learned potential proposed the structures, r²SCAN+rVV10 converged them, and any other method is a single point on those. This sort of step hasn't been checked against measurements. In a related check of 14 measured bonds of H, O, Cl and I atoms to metals, r²SCAN+rVV10 overbound by a mean 12% (28% in the four with a halogen), where RPBE erred by 5%. RPBE has no dispersion term, so can put a state that dispersion binds, as it does a large adsorbed molecule, far too high. The methods' agreement is therefore also counted without it."], "members": [{"member": "0", "note": "Its own record lists a doubt. One of its adsorbed product's ligands still sits in a hollow of the terrace.", "r²SCAN+rVV10": 6.1, "rev-vdW-DF2": 6.35, "RPBE": 4.81}, {"member": "1", "note": "Its own record lists a doubt. One of its adsorbed product's ligands still sits in a hollow of the terrace.", "r²SCAN+rVV10": 6.26, "rev-vdW-DF2": 6.32, "RPBE": 4.22}], "agreement": {"margin": 0.03, "all methods but RPBE": {"on_each_member's_sign": {"agree": 2, "disagree": 0}, "on_each_pair's_order": {"agree": 0, "disagree": 0, "too_close_to_tell": 1}}, "all methods": {"on_each_member's_sign": {"agree": 2, "disagree": 0}, "on_each_pair's_order": {"agree": 0, "disagree": 1}}, "rev-vdW-DF2 against r²SCAN+rVV10": {"on_each_member's_sign": {"agree": 2, "disagree": 0}, "on_each_pair's_order": {"agree": 0, "disagree": 0, "too_close_to_tell": 1}, "mean_difference": 0.155, "mean_absolute_difference_as_percent_of_the_mean_size": 2.5, "mean_absolute_difference_in_changes_between_members_as_percent_of_their_mean_size": 118.7}, "RPBE against r²SCAN+rVV10": {"on_each_member's_sign": {"agree": 2, "disagree": 0}, "on_each_pair's_order": {"agree": 0, "disagree": 1}, "mean_difference": -1.67, "mean_absolute_difference_as_percent_of_the_mean_size": 26.9, "mean_absolute_difference_in_changes_between_members_as_percent_of_their_mean_size": 468.7}}}]}